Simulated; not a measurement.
{"formula": "Ag2ZnCoF6", "space_group": "P2_1/c", "property": "orbital make-up of the electronic states", "method": {"name": "r²SCAN+U (U = 2.3 eV on Co), with Löwdin's projections of the states", "program": "our DFT code", "known_error": "In our tests on eleven compounds of Cr to Ni, VASP's U, which acts on other orbitals than our DFT code's, gave the d states 1 to 9 points more of the valence edge, in one made the lowest empty state another band's, and moved the d states' centre up by up to 0.4 eV and the anion's p down by up to 0.6 in the five where those were compared, while another choice of orbitals often changes a share by 10 to 60% of itself."}, "notes": ["Our DFT code projects the states on free atoms' orbitals, made orthogonal by Löwdin's method, and our own script averages over energy, so counts and shares are approximate.", "A shell's centre is the mean energy of the middle 80% of its filled states, over all its element's atoms, and its marks are the means around their 10% and 90% points. Its count includes its share of the bonds, so a formally empty shell has one too.", "What a shell has below the lowest energy that is counted, as in the 2s bands of N, O and F, is left out, so its count can be short.", "In our tests against measurement (in arXiv:1505.05245 and arXiv:2007.11150), r²SCAN put the d states of Zn and Cd 1.6 to 3.2 eV too high.", "Energies are from the valence-band top, and states are counted down to −12 eV, or −17 for Zn 3d. A shell may have gaps between its marks, so its centre is a mean and needn't be a level. Weight in a distant band can pull a mark far out, and the centre too.", "The U lowers the filled states of the shell that it acts on and raises the empty ones, so these figures depend on its size.", "The shares of the highest filled and the lowest empty state are means over any states that are degenerate with them. Those within 0.3 eV can differ, since a flatter band nearby can outweigh that state.", "The remaining notes are on the crystal's structure and ground state.", "In our tests on five chlorides and bromides, the gap in r²SCAN with a U was up to 1.5 eV too narrow. We have tested no fluoride, whose gap may be several eV too narrow.", "r²SCAN+U can choose the wrong magnetic order, or give one to a crystal that really has none."], "caution": "Some of these results are doubtful; see the notes after them.", "structure": {"cell": {"a": 5.626, "b": 5.623, "c": 9.706, "beta": 125.62}, "sites": [["Ag", "4e", 0.2583, 0.0326, 0.7501], ["Zn", "2a", 0, 0, 0], ["Co", "2d", 0.5, 0, 0.5], ["F", "4e", 0.1641, 0.0183, 0.2489], ["F", "4e", 0.2608, 0.7172, 0.0458], ["F", "4e", 0.3241, 0.217, 0.0427]], "relaxed_in": "r²SCAN+U (U = 2.3 eV on Co)", "starting_structure": "a calculated one from the Alexandria database"}, "values": {"filled_shells": {"Ag 4d": {"electrons_per_atom": 10.0, "centre_eV": -0.68, "lower_mark_eV": -2.3, "upper_mark_eV": -0.3}, "Zn 3d": {"electrons_per_atom": 10.0, "centre_eV": -4.12, "lower_mark_eV": -5.8, "upper_mark_eV": -2.2}, "Co 3d": {"electrons_per_atom": 7.1, "centre_eV": -2.14, "lower_mark_eV": -5.4, "upper_mark_eV": -0.1}, "F 2p": {"electrons_per_atom": 5.7, "centre_eV": -4.0, "lower_mark_eV": -5.8, "upper_mark_eV": -1.6}}, "shares_within_0.3_eV_of_the_valence_band_top_percent": {"Co 3d": 49, "Ag 4d": 35, "F 2p": 15, "the rest": 1}, "shares_within_0.3_eV_of_the_conduction_band_bottom_percent": {"F 2p": 3, "the rest": 97}, "shares_of_the_highest_filled_state_percent": {"Co 3d": 64, "F 2p": 19, "Ag 4d": 15, "Zn 3d": 1, "the rest": 1}, "shares_of_the_lowest_empty_state_percent": {"the rest": 99}}, "ground_state": {"method": "r²SCAN+U", "program": "our DFT code", "energy_above_hull_meV_per_atom": 0, "magnetic_order": "antiferromagnetic"}, "notes_on_the_results": {"notes": ["The rest of the states lies in shells that aren't named, such as most elements' outer s, or in no orbital, as between the atoms. At the conduction-band bottom it is so large that the named shells are a poor description. Most metals' empty p shells aren't projected on, so their neighbours' counts and shares take in part of that weight.", "The remaining notes are on the crystal's structure and ground state.", "The electrons with a U may settle in several states, and this is the lowest that a search found in this cell."]}, "run_times": {"this_property": ["Our DFT code, r²SCAN+U single point with density of states (40 atoms, 4×4×4 k-mesh, 7×7×7 k-mesh for the density of states, spin-polarised): 7.0 min on 16 vCPUs (AMD EPYC)."]}}